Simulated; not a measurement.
{"series": "XPS shifts: single H atoms in oxygen vacancies in amorphous In–Ga–Zn oxide (In:Ga:Zn = 10:1:1)", "what_changes": "the site", "about": "These values are gathered from the members' own records, and the series may have further members that aren't given here. A pair of members is compared in the methods that have both. The methods disagree on it if two put it in opposite orders, each by more than any stated margin, and it's otherwise too close to tell if one is within that margin. Signs are counted likewise. A percentage is null where the mean size is within the margin. Agreement between methods doesn't show that they're right.", "quantities": [{"quantity": "the change from the perfect film in the mean initial-state shift of the O within 4 Å of the defect at charge −1 (with two electrons trapped on metals), in eV", "methods_and_checks": ["Plane-wave PAW DFT in VASP 6.6.1, with the potentials In_d, Ga_d_GW, Zn, O and H, at 450 eV, in a periodic amorphous cell of about 72 metal atoms, made self-consistent at the one k-point (¼, ¼, ¼). Each run begins with a rough one in PBEsol, which in a charged cell gives a BRMIX warning, as it starts from neutral atoms. Every run is a single point at a structure that r²SCAN relaxed in our DFT code, in a cell that a learned potential had quenched. A defect's structure is a minimum from a search about one site. It needn't be the lowest there, nor its charge the stable one. The cell has one defect for about 100 O, and a uniform background cancels any charge. Its O are matched to the perfect film's by the least movement, which also names any vacant site, and a distance from the defect is from the nearest of that site and its H. r²SCAN and LAK are meta-GGAs, and HSE06 is a screened hybrid. A shift is a core electron's binding energy, as XPS sees it, less its element's mean in the perfect cell. An initial-state shift has no hole, and is that of the depth of r²SCAN's 1s level, for the metals too. A shift with the hole comes from the cost in total energy of taking an electron from one atom's O 1s, In 3d, Ga 2p or Zn 2p shell and out of the cell, while the valence electrons relax, without spin, and the atoms and the other core electrons are held. That cost less the 1s level's depth is set against its mean over eight O, or two atoms of that metal, drawn at random from the perfect cell, and the difference is added to the initial-state shift. A defect's cell is aligned with the perfect one on the levels of the half of the atoms that lie furthest from the defect. The atoms described are any hydroxyl's O, the nearest metal to any H on metal and, where electrons are trapped, the nearby metal or pair of metals whose spheres gain most s electrons in r²SCAN. Beside an H, those must also match the metals that hold the electrons in our DFT code. If that leaves no O or no metal, the most changed one is added, which is that within 4 Å whose 1s level the defect moves most, up or down. In, Ga and Zn count as bonded to O within 2.65, 2.35 and 2.5 Å, and to H within 2.45, 2.2 and 2.25, and H to O within 1.3. An initial-state shift can have the wrong sign beside a defect: in our first 450 or so defects, r²SCAN's hole added 0.4 to 1.0 eV at a hydroxyl, and took 0.3 to 1.0 eV from a metal with trapped electrons, 0.2 ± 0.1 from a hydride's metal and 0.1 ± 0.2 from an O beside a vacancy. Beside a charged defect that was alone, with no free carriers, the shifts would be roughly 0.2 eV higher for each positive charge and lower for each negative one, which can be 100% of them, and that isn't added. The few drawn atoms leave the zero of the shifts with a hole unsure by about 0.04 eV, or 8% of a shift of 0.5 eV. In five defects' cells, a cutoff of 600 eV or four k-points moved r²SCAN's shifts by at most 0.01 eV, or 2% of their mean size. Between gases, such shifts were within about 5% of those of PySCF with all electrons, though each metal had only two or three gases. No larger cell was tried, and no second code has repeated a film. Against hydroxyls' measured O 1s shifts in eight crystalline hydroxides and oxyhydroxides, r²SCAN's were 14% (0.16 eV) off on average, mostly too small, which passes our bar of 25%. LAK's and HSE06's were 12% off. In amorphous InGaZnO₄, ZnGa₂O₄ and ZnAl₂O₄, seven separations of O 1s from a metal's line, less the same in that metal's own oxide, were 92% (0.23 eV) off in r²SCAN, which misses that bar, though the sources themselves scatter by 0.1 to 0.3 eV. The shifts of metal–metal bonds in GaSe and InSe had the right sign and were 33% too small, but are too few for a test. No shift at a vacancy or a hydride was checked."], "members": [{"member": "cell 1, site 130", "note": "Its form is shallow in r²SCAN, and may ionise in a larger cell. Its form lies over another that a wider search found at its site. Its form is of a sort that in HSE06 is almost never as stable as charge +1, except in Ga-rich films with no In.", "r²SCAN": 0.06}, {"member": "cell 1, site 130, from a later search", "note": "Its form is shallow in r²SCAN, and may ionise in a larger cell. Its form is of a sort that in HSE06 is almost never as stable as charge +1, except in Ga-rich films with no In.", "r²SCAN": -0.11}, {"member": "cell 1, site 141", "note": "Its form is shallow in r²SCAN, and may ionise in a larger cell. Its form lies over another that a wider search found at its site. Its form is of a sort that in HSE06 is almost never as stable as charge +1, except in Ga-rich films with no In.", "r²SCAN": -0.11}, {"member": "cell 1, site 161", "note": "Its form is shallow in r²SCAN, and may ionise in a larger cell. Its form is of a sort that in HSE06 is almost never as stable as charge +1, except in Ga-rich films with no In.", "r²SCAN": 0.05}, {"member": "cell 2, site 141", "note": "Its form is shallow in r²SCAN, and may ionise in a larger cell. Its form is of a sort that in HSE06 is almost never as stable as charge +1, except in Ga-rich films with no In.", "r²SCAN": -0.16}, {"member": "cell 2, site 94", "note": "Its form is shallow in r²SCAN, and may ionise in a larger cell. Its form leaves a lasting rearrangement of the film. Its form lies over another that a wider search found at its site. Its form is of a sort that in HSE06 is almost never as stable as charge +1, except in Ga-rich films with no In.", "r²SCAN": -0.01}, {"member": "cell 3, site 150", "note": "Its form is shallow in r²SCAN, and may ionise in a larger cell. Its form lies over another that a wider search found at its site. Its form is of a sort that in HSE06 is almost never as stable as charge +1, except in Ga-rich films with no In.", "r²SCAN": -0.01}, {"member": "cell 3, site 150, from a later search", "note": "Its form is shallow in r²SCAN, and may ionise in a larger cell. Its form is of a sort that in HSE06 is almost never as stable as charge +1, except in Ga-rich films with no In.", "r²SCAN": 0.01}, {"member": "cell 3, site 85", "note": "Its form is shallow in r²SCAN, and may ionise in a larger cell. Its form is of a sort that in HSE06 is almost never as stable as charge +1, except in Ga-rich films with no In.", "r²SCAN": -0.05}, {"member": "cell 4, site 117", "note": "Its form is shallow in r²SCAN, and may ionise in a larger cell. Its form leaves a lasting rearrangement of the film. Its form lies over another that a wider search found at its site. Its form is of a sort that in HSE06 is almost never as stable as charge +1, except in Ga-rich films with no In.", "r²SCAN": -0.07}, {"member": "cell 4, site 117, from a later search", "note": "Its form is shallow in r²SCAN, and may ionise in a larger cell. Its form lies over another that a wider search found at its site. Its form is of a sort that in HSE06 is almost never as stable as charge +1, except in Ga-rich films with no In.", "r²SCAN": -0.09}, {"member": "cell 4, site 123", "note": "Its form is shallow in r²SCAN, and may ionise in a larger cell. Its form lies over another that a wider search found at its site. Its form is of a sort that in HSE06 is almost never as stable as charge +1, except in Ga-rich films with no In.", "r²SCAN": 0.07}, {"member": "cell 4, site 123, from a later search", "note": "Its form is shallow in r²SCAN, and may ionise in a larger cell. Its form is of a sort that in HSE06 is almost never as stable as charge +1, except in Ga-rich films with no In.", "r²SCAN": -0.06}, {"member": "cell 4, site 130", "note": "Its form is shallow in r²SCAN, and may ionise in a larger cell. Its form leaves a lasting rearrangement of the film. Its form lies over another that a wider search found at its site. Its form is of a sort that in HSE06 is almost never as stable as charge +1, except in Ga-rich films with no In.", "r²SCAN": 0.21}, {"member": "cell 5, site 167", "note": "Its form is shallow in r²SCAN, and may ionise in a larger cell. Its form is of a sort that in HSE06 is almost never as stable as charge +1, except in Ga-rich films with no In.", "r²SCAN": -0.16}, {"member": "cell 5, site 176", "note": "Its form is of a sort that in HSE06 is almost never as stable as charge +1, except in Ga-rich films with no In.", "r²SCAN": 0.08}, {"member": "cell 5, site 95", "note": "Its form is shallow in r²SCAN, and may ionise in a larger cell. Its form lies over another that a wider search found at its site. Its form is of a sort that in HSE06 is almost never as stable as charge +1, except in Ga-rich films with no In.", "r²SCAN": -0.12}, {"member": "cell 6, site 122", "note": "Its form is shallow in r²SCAN, and may ionise in a larger cell. Its form leaves a lasting rearrangement of the film. Its form lies over another that a wider search found at its site. Its form is of a sort that in HSE06 is almost never as stable as charge +1, except in Ga-rich films with no In.", "r²SCAN": -0.04}, {"member": "cell 6, site 133", "note": "Its form is shallow in r²SCAN, and may ionise in a larger cell. Its form leaves a lasting rearrangement of the film. Its form is of a sort that in HSE06 is almost never as stable as charge +1, except in Ga-rich films with no In."}, {"member": "cell 6, site 79", "note": "Its form is shallow in r²SCAN, and may ionise in a larger cell. Its form leaves a lasting rearrangement of the film. Its form lies over another that a wider search found at its site. Its form is of a sort that in HSE06 is almost never as stable as charge +1, except in Ga-rich films with no In.", "r²SCAN": -0.05}, {"member": "cell 6, site 79, from a later search", "note": "Its form is shallow in r²SCAN, and may ionise in a larger cell. Its form is of a sort that in HSE06 is almost never as stable as charge +1, except in Ga-rich films with no In.", "r²SCAN": -0.13}, {"member": "cell 7, site 116", "note": "Its form is of a sort that in HSE06 is almost never as stable as charge +1, except in Ga-rich films with no In. Its form relaxes to another structure in HSE06.", "r²SCAN": -0.11}, {"member": "cell 7, site 128", "note": "Its form is shallow in r²SCAN, and may ionise in a larger cell. Its form lies over another that a wider search found at its site. Its form is of a sort that in HSE06 is almost never as stable as charge +1, except in Ga-rich films with no In.", "r²SCAN": -0.11}]}, {"quantity": "the change from the perfect film in the number of the cell's O with an initial-state shift of over +0.8 eV at charge −1 (with two electrons trapped on metals)", "methods_and_checks": ["Plane-wave PAW DFT in VASP 6.6.1, with the potentials In_d, Ga_d_GW, Zn, O and H, at 450 eV, in a periodic amorphous cell of about 72 metal atoms, made self-consistent at the one k-point (¼, ¼, ¼). Each run begins with a rough one in PBEsol, which in a charged cell gives a BRMIX warning, as it starts from neutral atoms. Every run is a single point at a structure that r²SCAN relaxed in our DFT code, in a cell that a learned potential had quenched. A defect's structure is a minimum from a search about one site. It needn't be the lowest there, nor its charge the stable one. The cell has one defect for about 100 O, and a uniform background cancels any charge. Its O are matched to the perfect film's by the least movement, which also names any vacant site, and a distance from the defect is from the nearest of that site and its H. r²SCAN and LAK are meta-GGAs, and HSE06 is a screened hybrid. A shift is a core electron's binding energy, as XPS sees it, less its element's mean in the perfect cell. An initial-state shift has no hole, and is that of the depth of r²SCAN's 1s level, for the metals too. A shift with the hole comes from the cost in total energy of taking an electron from one atom's O 1s, In 3d, Ga 2p or Zn 2p shell and out of the cell, while the valence electrons relax, without spin, and the atoms and the other core electrons are held. That cost less the 1s level's depth is set against its mean over eight O, or two atoms of that metal, drawn at random from the perfect cell, and the difference is added to the initial-state shift. A defect's cell is aligned with the perfect one on the levels of the half of the atoms that lie furthest from the defect. The atoms described are any hydroxyl's O, the nearest metal to any H on metal and, where electrons are trapped, the nearby metal or pair of metals whose spheres gain most s electrons in r²SCAN. Beside an H, those must also match the metals that hold the electrons in our DFT code. If that leaves no O or no metal, the most changed one is added, which is that within 4 Å whose 1s level the defect moves most, up or down. In, Ga and Zn count as bonded to O within 2.65, 2.35 and 2.5 Å, and to H within 2.45, 2.2 and 2.25, and H to O within 1.3. An initial-state shift can have the wrong sign beside a defect: in our first 450 or so defects, r²SCAN's hole added 0.4 to 1.0 eV at a hydroxyl, and took 0.3 to 1.0 eV from a metal with trapped electrons, 0.2 ± 0.1 from a hydride's metal and 0.1 ± 0.2 from an O beside a vacancy. Beside a charged defect that was alone, with no free carriers, the shifts would be roughly 0.2 eV higher for each positive charge and lower for each negative one, which can be 100% of them, and that isn't added. The few drawn atoms leave the zero of the shifts with a hole unsure by about 0.04 eV, or 8% of a shift of 0.5 eV. In five defects' cells, a cutoff of 600 eV or four k-points moved r²SCAN's shifts by at most 0.01 eV, or 2% of their mean size. Between gases, such shifts were within about 5% of those of PySCF with all electrons, though each metal had only two or three gases. No larger cell was tried, and no second code has repeated a film. Against hydroxyls' measured O 1s shifts in eight crystalline hydroxides and oxyhydroxides, r²SCAN's were 14% (0.16 eV) off on average, mostly too small, which passes our bar of 25%. LAK's and HSE06's were 12% off. In amorphous InGaZnO₄, ZnGa₂O₄ and ZnAl₂O₄, seven separations of O 1s from a metal's line, less the same in that metal's own oxide, were 92% (0.23 eV) off in r²SCAN, which misses that bar, though the sources themselves scatter by 0.1 to 0.3 eV. The shifts of metal–metal bonds in GaSe and InSe had the right sign and were 33% too small, but are too few for a test. No shift at a vacancy or a hydride was checked."], "members": [{"member": "cell 1, site 130", "note": "Its form is shallow in r²SCAN, and may ionise in a larger cell. Its form lies over another that a wider search found at its site. Its form is of a sort that in HSE06 is almost never as stable as charge +1, except in Ga-rich films with no In.", "r²SCAN": 0.0}, {"member": "cell 1, site 130, from a later search", "note": "Its form is shallow in r²SCAN, and may ionise in a larger cell. Its form is of a sort that in HSE06 is almost never as stable as charge +1, except in Ga-rich films with no In.", "r²SCAN": 0.0}, {"member": "cell 1, site 141", "note": "Its form is shallow in r²SCAN, and may ionise in a larger cell. Its form lies over another that a wider search found at its site. Its form is of a sort that in HSE06 is almost never as stable as charge +1, except in Ga-rich films with no In.", "r²SCAN": 0.0}, {"member": "cell 1, site 161", "note": "Its form is shallow in r²SCAN, and may ionise in a larger cell. Its form is of a sort that in HSE06 is almost never as stable as charge +1, except in Ga-rich films with no In.", "r²SCAN": 0.0}, {"member": "cell 2, site 141", "note": "Its form is shallow in r²SCAN, and may ionise in a larger cell. Its form is of a sort that in HSE06 is almost never as stable as charge +1, except in Ga-rich films with no In.", "r²SCAN": 0.0}, {"member": "cell 2, site 94", "note": "Its form is shallow in r²SCAN, and may ionise in a larger cell. Its form leaves a lasting rearrangement of the film. Its form lies over another that a wider search found at its site. Its form is of a sort that in HSE06 is almost never as stable as charge +1, except in Ga-rich films with no In.", "r²SCAN": -1.0}, {"member": "cell 3, site 150", "note": "Its form is shallow in r²SCAN, and may ionise in a larger cell. Its form lies over another that a wider search found at its site. Its form is of a sort that in HSE06 is almost never as stable as charge +1, except in Ga-rich films with no In.", "r²SCAN": 0.0}, {"member": "cell 3, site 150, from a later search", "note": "Its form is shallow in r²SCAN, and may ionise in a larger cell. Its form is of a sort that in HSE06 is almost never as stable as charge +1, except in Ga-rich films with no In.", "r²SCAN": 0.0}, {"member": "cell 3, site 85", "note": "Its form is shallow in r²SCAN, and may ionise in a larger cell. Its form is of a sort that in HSE06 is almost never as stable as charge +1, except in Ga-rich films with no In.", "r²SCAN": 0.0}, {"member": "cell 4, site 117", "note": "Its form is shallow in r²SCAN, and may ionise in a larger cell. Its form leaves a lasting rearrangement of the film. Its form lies over another that a wider search found at its site. Its form is of a sort that in HSE06 is almost never as stable as charge +1, except in Ga-rich films with no In.", "r²SCAN": -1.0}, {"member": "cell 4, site 117, from a later search", "note": "Its form is shallow in r²SCAN, and may ionise in a larger cell. Its form lies over another that a wider search found at its site. Its form is of a sort that in HSE06 is almost never as stable as charge +1, except in Ga-rich films with no In.", "r²SCAN": -1.0}, {"member": "cell 4, site 123", "note": "Its form is shallow in r²SCAN, and may ionise in a larger cell. Its form lies over another that a wider search found at its site. Its form is of a sort that in HSE06 is almost never as stable as charge +1, except in Ga-rich films with no In.", "r²SCAN": -1.0}, {"member": "cell 4, site 123, from a later search", "note": "Its form is shallow in r²SCAN, and may ionise in a larger cell. Its form is of a sort that in HSE06 is almost never as stable as charge +1, except in Ga-rich films with no In.", "r²SCAN": 0.0}, {"member": "cell 4, site 130", "note": "Its form is shallow in r²SCAN, and may ionise in a larger cell. Its form leaves a lasting rearrangement of the film. Its form lies over another that a wider search found at its site. Its form is of a sort that in HSE06 is almost never as stable as charge +1, except in Ga-rich films with no In.", "r²SCAN": 0.0}, {"member": "cell 5, site 167", "note": "Its form is shallow in r²SCAN, and may ionise in a larger cell. Its form is of a sort that in HSE06 is almost never as stable as charge +1, except in Ga-rich films with no In.", "r²SCAN": 0.0}, {"member": "cell 5, site 176", "note": "Its form is of a sort that in HSE06 is almost never as stable as charge +1, except in Ga-rich films with no In.", "r²SCAN": 1.0}, {"member": "cell 5, site 95", "note": "Its form is shallow in r²SCAN, and may ionise in a larger cell. Its form lies over another that a wider search found at its site. Its form is of a sort that in HSE06 is almost never as stable as charge +1, except in Ga-rich films with no In.", "r²SCAN": 0.0}, {"member": "cell 6, site 122", "note": "Its form is shallow in r²SCAN, and may ionise in a larger cell. Its form leaves a lasting rearrangement of the film. Its form lies over another that a wider search found at its site. Its form is of a sort that in HSE06 is almost never as stable as charge +1, except in Ga-rich films with no In.", "r²SCAN": 0.0}, {"member": "cell 6, site 133", "note": "Its form is shallow in r²SCAN, and may ionise in a larger cell. Its form leaves a lasting rearrangement of the film. Its form is of a sort that in HSE06 is almost never as stable as charge +1, except in Ga-rich films with no In.", "r²SCAN": 0.0}, {"member": "cell 6, site 79", "note": "Its form is shallow in r²SCAN, and may ionise in a larger cell. Its form leaves a lasting rearrangement of the film. Its form lies over another that a wider search found at its site. Its form is of a sort that in HSE06 is almost never as stable as charge +1, except in Ga-rich films with no In.", "r²SCAN": -1.0}, {"member": "cell 6, site 79, from a later search", "note": "Its form is shallow in r²SCAN, and may ionise in a larger cell. Its form is of a sort that in HSE06 is almost never as stable as charge +1, except in Ga-rich films with no In.", "r²SCAN": 0.0}, {"member": "cell 7, site 116", "note": "Its form is of a sort that in HSE06 is almost never as stable as charge +1, except in Ga-rich films with no In. Its form relaxes to another structure in HSE06.", "r²SCAN": -1.0}, {"member": "cell 7, site 128", "note": "Its form is shallow in r²SCAN, and may ionise in a larger cell. Its form lies over another that a wider search found at its site. Its form is of a sort that in HSE06 is almost never as stable as charge +1, except in Ga-rich films with no In.", "r²SCAN": -1.0}]}, {"quantity": "the change from the perfect film in the mean initial-state shift of the O within 4 Å of the defect at charge +1, in eV", "methods_and_checks": ["Plane-wave PAW DFT in VASP 6.6.1, with the potentials In_d, Ga_d_GW, Zn, O and H, at 450 eV, in a periodic amorphous cell of about 72 metal atoms, made self-consistent at the one k-point (¼, ¼, ¼). Each run begins with a rough one in PBEsol, which in a charged cell gives a BRMIX warning, as it starts from neutral atoms. Every run is a single point at a structure that r²SCAN relaxed in our DFT code, in a cell that a learned potential had quenched. A defect's structure is a minimum from a search about one site. It needn't be the lowest there, nor its charge the stable one. The cell has one defect for about 100 O, and a uniform background cancels any charge. Its O are matched to the perfect film's by the least movement, which also names any vacant site, and a distance from the defect is from the nearest of that site and its H. r²SCAN and LAK are meta-GGAs, and HSE06 is a screened hybrid. A shift is a core electron's binding energy, as XPS sees it, less its element's mean in the perfect cell. An initial-state shift has no hole, and is that of the depth of r²SCAN's 1s level, for the metals too. A shift with the hole comes from the cost in total energy of taking an electron from one atom's O 1s, In 3d, Ga 2p or Zn 2p shell and out of the cell, while the valence electrons relax, without spin, and the atoms and the other core electrons are held. That cost less the 1s level's depth is set against its mean over eight O, or two atoms of that metal, drawn at random from the perfect cell, and the difference is added to the initial-state shift. A defect's cell is aligned with the perfect one on the levels of the half of the atoms that lie furthest from the defect. The atoms described are any hydroxyl's O, the nearest metal to any H on metal and, where electrons are trapped, the nearby metal or pair of metals whose spheres gain most s electrons in r²SCAN. Beside an H, those must also match the metals that hold the electrons in our DFT code. If that leaves no O or no metal, the most changed one is added, which is that within 4 Å whose 1s level the defect moves most, up or down. In, Ga and Zn count as bonded to O within 2.65, 2.35 and 2.5 Å, and to H within 2.45, 2.2 and 2.25, and H to O within 1.3. An initial-state shift can have the wrong sign beside a defect: in our first 450 or so defects, r²SCAN's hole added 0.4 to 1.0 eV at a hydroxyl, and took 0.3 to 1.0 eV from a metal with trapped electrons, 0.2 ± 0.1 from a hydride's metal and 0.1 ± 0.2 from an O beside a vacancy. Beside a charged defect that was alone, with no free carriers, the shifts would be roughly 0.2 eV higher for each positive charge and lower for each negative one, which can be 100% of them, and that isn't added. The few drawn atoms leave the zero of the shifts with a hole unsure by about 0.04 eV, or 8% of a shift of 0.5 eV. In five defects' cells, a cutoff of 600 eV or four k-points moved r²SCAN's shifts by at most 0.01 eV, or 2% of their mean size. Between gases, such shifts were within about 5% of those of PySCF with all electrons, though each metal had only two or three gases. No larger cell was tried, and no second code has repeated a film. Against hydroxyls' measured O 1s shifts in eight crystalline hydroxides and oxyhydroxides, r²SCAN's were 14% (0.16 eV) off on average, mostly too small, which passes our bar of 25%. LAK's and HSE06's were 12% off. In amorphous InGaZnO₄, ZnGa₂O₄ and ZnAl₂O₄, seven separations of O 1s from a metal's line, less the same in that metal's own oxide, were 92% (0.23 eV) off in r²SCAN, which misses that bar, though the sources themselves scatter by 0.1 to 0.3 eV. The shifts of metal–metal bonds in GaSe and InSe had the right sign and were 33% too small, but are too few for a test. No shift at a vacancy or a hydride was checked."], "members": [{"member": "cell 1, site 130", "r²SCAN": 0.12}, {"member": "cell 1, site 141", "r²SCAN": 0.14}, {"member": "cell 1, site 161", "r²SCAN": 0.17}, {"member": "cell 2, site 141", "r²SCAN": 0.04}, {"member": "cell 2, site 77", "r²SCAN": 0.18}, {"member": "cell 2, site 94", "r²SCAN": 0.18}, {"member": "cell 3, site 150", "r²SCAN": 0.08}, {"member": "cell 3, site 85", "r²SCAN": -0.03}, {"member": "cell 3, site 87", "r²SCAN": 0.11}, {"member": "cell 4, site 117", "r²SCAN": 0.19}, {"member": "cell 4, site 123", "r²SCAN": 0.11}, {"member": "cell 4, site 130", "r²SCAN": 0.18}, {"member": "cell 5, site 167", "r²SCAN": 0.09}, {"member": "cell 5, site 176", "r²SCAN": 0.11}, {"member": "cell 5, site 95"}, {"member": "cell 6, site 122", "note": "Its form lies over another that a wider search found at its site.", "r²SCAN": -0.03}, {"member": "cell 6, site 133"}, {"member": "cell 6, site 79", "r²SCAN": -0.05}, {"member": "cell 7, site 116", "note": "Its form relaxes to another structure in HSE06.", "r²SCAN": 0.08}, {"member": "cell 7, site 128", "r²SCAN": 0.11}, {"member": "cell 7, site 153", "note": "Its form relaxes to another structure in HSE06.", "r²SCAN": 0.14}]}, {"quantity": "the change from the perfect film in the number of the cell's O with an initial-state shift of over +0.8 eV at charge +1", "methods_and_checks": ["Plane-wave PAW DFT in VASP 6.6.1, with the potentials In_d, Ga_d_GW, Zn, O and H, at 450 eV, in a periodic amorphous cell of about 72 metal atoms, made self-consistent at the one k-point (¼, ¼, ¼). Each run begins with a rough one in PBEsol, which in a charged cell gives a BRMIX warning, as it starts from neutral atoms. Every run is a single point at a structure that r²SCAN relaxed in our DFT code, in a cell that a learned potential had quenched. A defect's structure is a minimum from a search about one site. It needn't be the lowest there, nor its charge the stable one. The cell has one defect for about 100 O, and a uniform background cancels any charge. Its O are matched to the perfect film's by the least movement, which also names any vacant site, and a distance from the defect is from the nearest of that site and its H. r²SCAN and LAK are meta-GGAs, and HSE06 is a screened hybrid. A shift is a core electron's binding energy, as XPS sees it, less its element's mean in the perfect cell. An initial-state shift has no hole, and is that of the depth of r²SCAN's 1s level, for the metals too. A shift with the hole comes from the cost in total energy of taking an electron from one atom's O 1s, In 3d, Ga 2p or Zn 2p shell and out of the cell, while the valence electrons relax, without spin, and the atoms and the other core electrons are held. That cost less the 1s level's depth is set against its mean over eight O, or two atoms of that metal, drawn at random from the perfect cell, and the difference is added to the initial-state shift. A defect's cell is aligned with the perfect one on the levels of the half of the atoms that lie furthest from the defect. The atoms described are any hydroxyl's O, the nearest metal to any H on metal and, where electrons are trapped, the nearby metal or pair of metals whose spheres gain most s electrons in r²SCAN. Beside an H, those must also match the metals that hold the electrons in our DFT code. If that leaves no O or no metal, the most changed one is added, which is that within 4 Å whose 1s level the defect moves most, up or down. In, Ga and Zn count as bonded to O within 2.65, 2.35 and 2.5 Å, and to H within 2.45, 2.2 and 2.25, and H to O within 1.3. An initial-state shift can have the wrong sign beside a defect: in our first 450 or so defects, r²SCAN's hole added 0.4 to 1.0 eV at a hydroxyl, and took 0.3 to 1.0 eV from a metal with trapped electrons, 0.2 ± 0.1 from a hydride's metal and 0.1 ± 0.2 from an O beside a vacancy. Beside a charged defect that was alone, with no free carriers, the shifts would be roughly 0.2 eV higher for each positive charge and lower for each negative one, which can be 100% of them, and that isn't added. The few drawn atoms leave the zero of the shifts with a hole unsure by about 0.04 eV, or 8% of a shift of 0.5 eV. In five defects' cells, a cutoff of 600 eV or four k-points moved r²SCAN's shifts by at most 0.01 eV, or 2% of their mean size. Between gases, such shifts were within about 5% of those of PySCF with all electrons, though each metal had only two or three gases. No larger cell was tried, and no second code has repeated a film. Against hydroxyls' measured O 1s shifts in eight crystalline hydroxides and oxyhydroxides, r²SCAN's were 14% (0.16 eV) off on average, mostly too small, which passes our bar of 25%. LAK's and HSE06's were 12% off. In amorphous InGaZnO₄, ZnGa₂O₄ and ZnAl₂O₄, seven separations of O 1s from a metal's line, less the same in that metal's own oxide, were 92% (0.23 eV) off in r²SCAN, which misses that bar, though the sources themselves scatter by 0.1 to 0.3 eV. The shifts of metal–metal bonds in GaSe and InSe had the right sign and were 33% too small, but are too few for a test. No shift at a vacancy or a hydride was checked."], "members": [{"member": "cell 1, site 130", "r²SCAN": 1.0}, {"member": "cell 1, site 141", "r²SCAN": -1.0}, {"member": "cell 1, site 161", "r²SCAN": -1.0}, {"member": "cell 2, site 141", "r²SCAN": 0.0}, {"member": "cell 2, site 77", "r²SCAN": 0.0}, {"member": "cell 2, site 94", "r²SCAN": 0.0}, {"member": "cell 3, site 150", "r²SCAN": 0.0}, {"member": "cell 3, site 85", "r²SCAN": 0.0}, {"member": "cell 3, site 87", "r²SCAN": 0.0}, {"member": "cell 4, site 117", "r²SCAN": 0.0}, {"member": "cell 4, site 123", "r²SCAN": 0.0}, {"member": "cell 4, site 130", "r²SCAN": 0.0}, {"member": "cell 5, site 167", "r²SCAN": 0.0}, {"member": "cell 5, site 176", "r²SCAN": 0.0}, {"member": "cell 5, site 95", "r²SCAN": 0.0}, {"member": "cell 6, site 122", "note": "Its form lies over another that a wider search found at its site.", "r²SCAN": 0.0}, {"member": "cell 6, site 133", "r²SCAN": 0.0}, {"member": "cell 6, site 79", "r²SCAN": 0.0}, {"member": "cell 7, site 116", "note": "Its form relaxes to another structure in HSE06.", "r²SCAN": -1.0}, {"member": "cell 7, site 128", "r²SCAN": 2.0}, {"member": "cell 7, site 153", "note": "Its form relaxes to another structure in HSE06.", "r²SCAN": 0.0}]}, {"quantity": "the Ga 2p shift of a metal with a share of the trapped electrons at charge −1 (with two electrons trapped on metals), with the hole, in eV", "methods_and_checks": ["Plane-wave PAW DFT in VASP 6.6.1, with the potentials In_d, Ga_d_GW, Zn, O and H, at 450 eV, in a periodic amorphous cell of about 72 metal atoms, made self-consistent at the one k-point (¼, ¼, ¼). Each run begins with a rough one in PBEsol, which in a charged cell gives a BRMIX warning, as it starts from neutral atoms. Every run is a single point at a structure that r²SCAN relaxed in our DFT code, in a cell that a learned potential had quenched. A defect's structure is a minimum from a search about one site. It needn't be the lowest there, nor its charge the stable one. The cell has one defect for about 100 O, and a uniform background cancels any charge. Its O are matched to the perfect film's by the least movement, which also names any vacant site, and a distance from the defect is from the nearest of that site and its H. r²SCAN and LAK are meta-GGAs, and HSE06 is a screened hybrid. A shift is a core electron's binding energy, as XPS sees it, less its element's mean in the perfect cell. An initial-state shift has no hole, and is that of the depth of r²SCAN's 1s level, for the metals too. A shift with the hole comes from the cost in total energy of taking an electron from one atom's O 1s, In 3d, Ga 2p or Zn 2p shell and out of the cell, while the valence electrons relax, without spin, and the atoms and the other core electrons are held. That cost less the 1s level's depth is set against its mean over eight O, or two atoms of that metal, drawn at random from the perfect cell, and the difference is added to the initial-state shift. A defect's cell is aligned with the perfect one on the levels of the half of the atoms that lie furthest from the defect. The atoms described are any hydroxyl's O, the nearest metal to any H on metal and, where electrons are trapped, the nearby metal or pair of metals whose spheres gain most s electrons in r²SCAN. Beside an H, those must also match the metals that hold the electrons in our DFT code. If that leaves no O or no metal, the most changed one is added, which is that within 4 Å whose 1s level the defect moves most, up or down. In, Ga and Zn count as bonded to O within 2.65, 2.35 and 2.5 Å, and to H within 2.45, 2.2 and 2.25, and H to O within 1.3. An initial-state shift can have the wrong sign beside a defect: in our first 450 or so defects, r²SCAN's hole added 0.4 to 1.0 eV at a hydroxyl, and took 0.3 to 1.0 eV from a metal with trapped electrons, 0.2 ± 0.1 from a hydride's metal and 0.1 ± 0.2 from an O beside a vacancy. Beside a charged defect that was alone, with no free carriers, the shifts would be roughly 0.2 eV higher for each positive charge and lower for each negative one, which can be 100% of them, and that isn't added. The few drawn atoms leave the zero of the shifts with a hole unsure by about 0.04 eV, or 8% of a shift of 0.5 eV. In five defects' cells, a cutoff of 600 eV or four k-points moved r²SCAN's shifts by at most 0.01 eV, or 2% of their mean size. Between gases, such shifts were within about 5% of those of PySCF with all electrons, though each metal had only two or three gases. No larger cell was tried, and no second code has repeated a film. Against hydroxyls' measured O 1s shifts in eight crystalline hydroxides and oxyhydroxides, r²SCAN's were 14% (0.16 eV) off on average, mostly too small, which passes our bar of 25%. LAK's and HSE06's were 12% off. In amorphous InGaZnO₄, ZnGa₂O₄ and ZnAl₂O₄, seven separations of O 1s from a metal's line, less the same in that metal's own oxide, were 92% (0.23 eV) off in r²SCAN, which misses that bar, though the sources themselves scatter by 0.1 to 0.3 eV. The shifts of metal–metal bonds in GaSe and InSe had the right sign and were 33% too small, but are too few for a test. No shift at a vacancy or a hydride was checked."], "members": [{"member": "cell 1, site 130, Ga 60 (3 O)", "note": "Its form is shallow in r²SCAN, and may ionise in a larger cell. Its form lies over another that a wider search found at its site. Its form is of a sort that in HSE06 is almost never as stable as charge +1, except in Ga-rich films with no In.", "r²SCAN": -0.38, "LAK": -0.4, "HSE06": -0.39}, {"member": "cell 2, site 94, Ga 60 (2 O)", "note": "Its form is shallow in r²SCAN, and may ionise in a larger cell. Its form leaves a lasting rearrangement of the film. Its form lies over another that a wider search found at its site. Its form is of a sort that in HSE06 is almost never as stable as charge +1, except in Ga-rich films with no In.", "r²SCAN": -0.41, "LAK": -0.44, "HSE06": -0.45}, {"member": "cell 5, site 176, Ga 63 (3 O)", "note": "Its form is of a sort that in HSE06 is almost never as stable as charge +1, except in Ga-rich films with no In.", "r²SCAN": 0.05, "LAK": 0.03, "HSE06": 0.07}, {"member": "cell 5, site 95, Ga 60 (3 O)", "note": "Its form is shallow in r²SCAN, and may ionise in a larger cell. Its form lies over another that a wider search found at its site. Its form is of a sort that in HSE06 is almost never as stable as charge +1, except in Ga-rich films with no In.", "r²SCAN": -0.55, "LAK": -0.58, "HSE06": -0.56}, {"note": "Its form is shallow in r²SCAN, and may ionise in a larger cell. Its form leaves a lasting rearrangement of the film. Its form lies over another that a wider search found at its site. Its form is of a sort that in HSE06 is almost never as stable as charge +1, except in Ga-rich films with no In.", "r²SCAN": -0.67, "LAK": -0.73, "HSE06": -0.71}, {"member": "cell 6, site 79, Ga 63 (4 O)", "note": "Its form is shallow in r²SCAN, and may ionise in a larger cell. Its form leaves a lasting rearrangement of the film. Its form lies over another that a wider search found at its site. Its form is of a sort that in HSE06 is almost never as stable as charge +1, except in Ga-rich films with no In.", "r²SCAN": -0.38, "LAK": -0.45, "HSE06": -0.4}, {"member": "cell 7, site 116, Ga 62 (3 O)", "note": "Its form is of a sort that in HSE06 is almost never as stable as charge +1, except in Ga-rich films with no In. Its form relaxes to another structure in HSE06.", "r²SCAN": -0.43, "LAK": -0.43, "HSE06": -0.45}], "agreement": {"margin": 0.05, "all methods": {"on_each_member's_sign": {"agree": 6, "disagree": 0, "too_close_to_tell": 1}, "on_each_pair's_order": {"agree": 15, "disagree": 0, "too_close_to_tell": 6}}, "LAK against r²SCAN": {"on_each_member's_sign": {"agree": 6, "disagree": 0, "too_close_to_tell": 1}, "on_each_pair's_order": {"agree": 15, "disagree": 0, "too_close_to_tell": 6}, "mean_difference": -0.0329, "mean_absolute_difference_as_percent_of_the_mean_size": 8.0, "mean_absolute_difference_in_changes_between_members_as_percent_of_their_mean_size": 11.8}, "HSE06 against r²SCAN": {"on_each_member's_sign": {"agree": 6, "disagree": 0, "too_close_to_tell": 1}, "on_each_pair's_order": {"agree": 15, "disagree": 0, "too_close_to_tell": 6}, "mean_difference": -0.0171, "mean_absolute_difference_as_percent_of_the_mean_size": 5.6, "mean_absolute_difference_in_changes_between_members_as_percent_of_their_mean_size": 9.8}}}, {"quantity": "the In 3d shift of the nearest metal to an H on metal at charge −1 (with two electrons trapped on metals), with the hole, in eV", "methods_and_checks": ["Plane-wave PAW DFT in VASP 6.6.1, with the potentials In_d, Ga_d_GW, Zn, O and H, at 450 eV, in a periodic amorphous cell of about 72 metal atoms, made self-consistent at the one k-point (¼, ¼, ¼). Each run begins with a rough one in PBEsol, which in a charged cell gives a BRMIX warning, as it starts from neutral atoms. Every run is a single point at a structure that r²SCAN relaxed in our DFT code, in a cell that a learned potential had quenched. A defect's structure is a minimum from a search about one site. It needn't be the lowest there, nor its charge the stable one. The cell has one defect for about 100 O, and a uniform background cancels any charge. Its O are matched to the perfect film's by the least movement, which also names any vacant site, and a distance from the defect is from the nearest of that site and its H. r²SCAN and LAK are meta-GGAs, and HSE06 is a screened hybrid. A shift is a core electron's binding energy, as XPS sees it, less its element's mean in the perfect cell. An initial-state shift has no hole, and is that of the depth of r²SCAN's 1s level, for the metals too. A shift with the hole comes from the cost in total energy of taking an electron from one atom's O 1s, In 3d, Ga 2p or Zn 2p shell and out of the cell, while the valence electrons relax, without spin, and the atoms and the other core electrons are held. That cost less the 1s level's depth is set against its mean over eight O, or two atoms of that metal, drawn at random from the perfect cell, and the difference is added to the initial-state shift. A defect's cell is aligned with the perfect one on the levels of the half of the atoms that lie furthest from the defect. The atoms described are any hydroxyl's O, the nearest metal to any H on metal and, where electrons are trapped, the nearby metal or pair of metals whose spheres gain most s electrons in r²SCAN. Beside an H, those must also match the metals that hold the electrons in our DFT code. If that leaves no O or no metal, the most changed one is added, which is that within 4 Å whose 1s level the defect moves most, up or down. In, Ga and Zn count as bonded to O within 2.65, 2.35 and 2.5 Å, and to H within 2.45, 2.2 and 2.25, and H to O within 1.3. An initial-state shift can have the wrong sign beside a defect: in our first 450 or so defects, r²SCAN's hole added 0.4 to 1.0 eV at a hydroxyl, and took 0.3 to 1.0 eV from a metal with trapped electrons, 0.2 ± 0.1 from a hydride's metal and 0.1 ± 0.2 from an O beside a vacancy. Beside a charged defect that was alone, with no free carriers, the shifts would be roughly 0.2 eV higher for each positive charge and lower for each negative one, which can be 100% of them, and that isn't added. The few drawn atoms leave the zero of the shifts with a hole unsure by about 0.04 eV, or 8% of a shift of 0.5 eV. In five defects' cells, a cutoff of 600 eV or four k-points moved r²SCAN's shifts by at most 0.01 eV, or 2% of their mean size. Between gases, such shifts were within about 5% of those of PySCF with all electrons, though each metal had only two or three gases. No larger cell was tried, and no second code has repeated a film. Against hydroxyls' measured O 1s shifts in eight crystalline hydroxides and oxyhydroxides, r²SCAN's were 14% (0.16 eV) off on average, mostly too small, which passes our bar of 25%. LAK's and HSE06's were 12% off. In amorphous InGaZnO₄, ZnGa₂O₄ and ZnAl₂O₄, seven separations of O 1s from a metal's line, less the same in that metal's own oxide, were 92% (0.23 eV) off in r²SCAN, which misses that bar, though the sources themselves scatter by 0.1 to 0.3 eV. The shifts of metal–metal bonds in GaSe and InSe had the right sign and were 33% too small, but are too few for a test. No shift at a vacancy or a hydride was checked."], "members": [{"member": "cell 1, site 130, In 48 (4 O and 1 H)", "note": "Its form is shallow in r²SCAN, and may ionise in a larger cell. Its form lies over another that a wider search found at its site. Its form is of a sort that in HSE06 is almost never as stable as charge +1, except in Ga-rich films with no In.", "r²SCAN": -0.03, "LAK": -0.06, "HSE06": -0.07}, {"member": "cell 1, site 130, from a later search, In 16 (5 O and 1 H)", "note": "Its form is shallow in r²SCAN, and may ionise in a larger cell. Its form is of a sort that in HSE06 is almost never as stable as charge +1, except in Ga-rich films with no In.", "r²SCAN": -0.35, "LAK": -0.37, "HSE06": -0.39}, {"member": "cell 1, site 141, In 39 (4 O and 1 H)", "note": "Its form is shallow in r²SCAN, and may ionise in a larger cell. Its form lies over another that a wider search found at its site. Its form is of a sort that in HSE06 is almost never as stable as charge +1, except in Ga-rich films with no In.", "r²SCAN": 0.03, "LAK": 0.03, "HSE06": 0.0}, {"member": "cell 1, site 161, In 4 (4 O and 1 H)", "note": "Its form is shallow in r²SCAN, and may ionise in a larger cell. Its form is of a sort that in HSE06 is almost never as stable as charge +1, except in Ga-rich films with no In.", "r²SCAN": 0.37, "LAK": 0.37, "HSE06": 0.37}, {"member": "cell 2, site 141, In 3 (5 O and 1 H)", "note": "Its form is shallow in r²SCAN, and may ionise in a larger cell. Its form is of a sort that in HSE06 is almost never as stable as charge +1, except in Ga-rich films with no In.", "r²SCAN": 0.07, "LAK": 0.06, "HSE06": 0.02}, {"member": "cell 2, site 94, In 30 (4 O and 1 H)", "note": "Its form is shallow in r²SCAN, and may ionise in a larger cell. Its form leaves a lasting rearrangement of the film. Its form lies over another that a wider search found at its site. Its form is of a sort that in HSE06 is almost never as stable as charge +1, except in Ga-rich films with no In.", "r²SCAN": 0.08, "LAK": 0.06, "HSE06": 0.08}, {"member": "cell 3, site 150, In 13 (4 O and 1 H)", "note": "Its form is shallow in r²SCAN, and may ionise in a larger cell. Its form lies over another that a wider search found at its site. Its form is of a sort that in HSE06 is almost never as stable as charge +1, except in Ga-rich films with no In.", "r²SCAN": 0.18, "LAK": 0.19, "HSE06": 0.19}, {"member": "cell 3, site 150, from a later search, In 34 (5 O and 1 H)", "note": "Its form is shallow in r²SCAN, and may ionise in a larger cell. Its form is of a sort that in HSE06 is almost never as stable as charge +1, except in Ga-rich films with no In.", "r²SCAN": -0.38, "LAK": -0.4, "HSE06": -0.4}, {"member": "cell 3, site 85, In 28 (4 O and 1 H)", "note": "Its form is shallow in r²SCAN, and may ionise in a larger cell. Its form is of a sort that in HSE06 is almost never as stable as charge +1, except in Ga-rich films with no In.", "r²SCAN": 0.16, "HSE06": 0.17}, {"member": "cell 4, site 117, In 51 (5 O and 1 H)", "note": "Its form is shallow in r²SCAN, and may ionise in a larger cell. Its form leaves a lasting rearrangement of the film. Its form lies over another that a wider search found at its site. Its form is of a sort that in HSE06 is almost never as stable as charge +1, except in Ga-rich films with no In.", "r²SCAN": -0.02, "LAK": -0.02, "HSE06": -0.03}, {"member": "cell 4, site 117, from a later search, In 33 (4 O and 1 H)", "note": "Its form is shallow in r²SCAN, and may ionise in a larger cell. Its form lies over another that a wider search found at its site. Its form is of a sort that in HSE06 is almost never as stable as charge +1, except in Ga-rich films with no In.", "r²SCAN": -0.17, "LAK": -0.19, "HSE06": -0.21}, {"member": "cell 4, site 123, In 30 (4 O and 1 H)", "note": "Its form is shallow in r²SCAN, and may ionise in a larger cell. Its form lies over another that a wider search found at its site. Its form is of a sort that in HSE06 is almost never as stable as charge +1, except in Ga-rich films with no In.", "r²SCAN": 0.2, "LAK": 0.21, "HSE06": 0.2}, {"member": "cell 4, site 123, from a later search, In 18 (4 O and 1 H)", "note": "Its form is shallow in r²SCAN, and may ionise in a larger cell. Its form is of a sort that in HSE06 is almost never as stable as charge +1, except in Ga-rich films with no In.", "r²SCAN": -0.35, "LAK": -0.38, "HSE06": -0.42}, {"member": "cell 5, site 95, In 58 (4 O and 1 H)", "note": "Its form is shallow in r²SCAN, and may ionise in a larger cell. Its form lies over another that a wider search found at its site. Its form is of a sort that in HSE06 is almost never as stable as charge +1, except in Ga-rich films with no In.", "r²SCAN": -0.2, "LAK": -0.22, "HSE06": -0.2}, {"member": "cell 6, site 133, In 36 (4 O and 1 H)", "note": "Its form is shallow in r²SCAN, and may ionise in a larger cell. Its form leaves a lasting rearrangement of the film. Its form is of a sort that in HSE06 is almost never as stable as charge +1, except in Ga-rich films with no In.", "r²SCAN": 0.41, "LAK": 0.38, "HSE06": 0.43}, {"member": "cell 6, site 79, In 46 (5 O and 1 H)", "note": "Its form is shallow in r²SCAN, and may ionise in a larger cell. Its form leaves a lasting rearrangement of the film. Its form lies over another that a wider search found at its site. Its form is of a sort that in HSE06 is almost never as stable as charge +1, except in Ga-rich films with no In.", "r²SCAN": 0.12, "LAK": 0.13, "HSE06": 0.1}, {"member": "cell 6, site 79, from a later search, In 46 (5 O and 1 H)", "note": "Its form is shallow in r²SCAN, and may ionise in a larger cell. Its form is of a sort that in HSE06 is almost never as stable as charge +1, except in Ga-rich films with no In.", "r²SCAN": -0.01, "LAK": -0.01, "HSE06": -0.03}, {"member": "cell 7, site 116, In 51 (4 O and 1 H)", "note": "Its form is of a sort that in HSE06 is almost never as stable as charge +1, except in Ga-rich films with no In. Its form relaxes to another structure in HSE06.", "r²SCAN": 0.27, "LAK": 0.24, "HSE06": 0.25}]}, {"quantity": "the In 3d shift of the nearest metal to an H on metal at charge +1, with the hole, in eV", "methods_and_checks": ["Plane-wave PAW DFT in VASP 6.6.1, with the potentials In_d, Ga_d_GW, Zn, O and H, at 450 eV, in a periodic amorphous cell of about 72 metal atoms, made self-consistent at the one k-point (¼, ¼, ¼). Each run begins with a rough one in PBEsol, which in a charged cell gives a BRMIX warning, as it starts from neutral atoms. Every run is a single point at a structure that r²SCAN relaxed in our DFT code, in a cell that a learned potential had quenched. A defect's structure is a minimum from a search about one site. It needn't be the lowest there, nor its charge the stable one. The cell has one defect for about 100 O, and a uniform background cancels any charge. Its O are matched to the perfect film's by the least movement, which also names any vacant site, and a distance from the defect is from the nearest of that site and its H. r²SCAN and LAK are meta-GGAs, and HSE06 is a screened hybrid. A shift is a core electron's binding energy, as XPS sees it, less its element's mean in the perfect cell. An initial-state shift has no hole, and is that of the depth of r²SCAN's 1s level, for the metals too. A shift with the hole comes from the cost in total energy of taking an electron from one atom's O 1s, In 3d, Ga 2p or Zn 2p shell and out of the cell, while the valence electrons relax, without spin, and the atoms and the other core electrons are held. That cost less the 1s level's depth is set against its mean over eight O, or two atoms of that metal, drawn at random from the perfect cell, and the difference is added to the initial-state shift. A defect's cell is aligned with the perfect one on the levels of the half of the atoms that lie furthest from the defect. The atoms described are any hydroxyl's O, the nearest metal to any H on metal and, where electrons are trapped, the nearby metal or pair of metals whose spheres gain most s electrons in r²SCAN. Beside an H, those must also match the metals that hold the electrons in our DFT code. If that leaves no O or no metal, the most changed one is added, which is that within 4 Å whose 1s level the defect moves most, up or down. In, Ga and Zn count as bonded to O within 2.65, 2.35 and 2.5 Å, and to H within 2.45, 2.2 and 2.25, and H to O within 1.3. An initial-state shift can have the wrong sign beside a defect: in our first 450 or so defects, r²SCAN's hole added 0.4 to 1.0 eV at a hydroxyl, and took 0.3 to 1.0 eV from a metal with trapped electrons, 0.2 ± 0.1 from a hydride's metal and 0.1 ± 0.2 from an O beside a vacancy. Beside a charged defect that was alone, with no free carriers, the shifts would be roughly 0.2 eV higher for each positive charge and lower for each negative one, which can be 100% of them, and that isn't added. The few drawn atoms leave the zero of the shifts with a hole unsure by about 0.04 eV, or 8% of a shift of 0.5 eV. In five defects' cells, a cutoff of 600 eV or four k-points moved r²SCAN's shifts by at most 0.01 eV, or 2% of their mean size. Between gases, such shifts were within about 5% of those of PySCF with all electrons, though each metal had only two or three gases. No larger cell was tried, and no second code has repeated a film. Against hydroxyls' measured O 1s shifts in eight crystalline hydroxides and oxyhydroxides, r²SCAN's were 14% (0.16 eV) off on average, mostly too small, which passes our bar of 25%. LAK's and HSE06's were 12% off. In amorphous InGaZnO₄, ZnGa₂O₄ and ZnAl₂O₄, seven separations of O 1s from a metal's line, less the same in that metal's own oxide, were 92% (0.23 eV) off in r²SCAN, which misses that bar, though the sources themselves scatter by 0.1 to 0.3 eV. The shifts of metal–metal bonds in GaSe and InSe had the right sign and were 33% too small, but are too few for a test. No shift at a vacancy or a hydride was checked."], "members": [{"member": "cell 1, site 130, In 50 (5 O and 1 H)", "r²SCAN": 0.64, "LAK": 0.66}, {"member": "cell 1, site 141, In 12 (4 O and 1 H)", "r²SCAN": 0.22, "LAK": 0.23, "HSE06": 0.22}, {"member": "cell 1, site 161, In 27 (5 O and 1 H)", "r²SCAN": 0.24, "LAK": 0.25, "HSE06": 0.24}, {"member": "cell 2, site 141, In 8 (4 O and 1 H)", "r²SCAN": 0.14, "LAK": 0.11}, {"member": "cell 2, site 77, In 6 (5 O and 1 H)", "r²SCAN": 0.29, "LAK": 0.3, "HSE06": 0.28}, {"member": "cell 2, site 94, In 30 (4 O and 1 H)", "r²SCAN": 0.45, "LAK": 0.46, "HSE06": 0.47}, {"member": "cell 3, site 150, In 26 (4 O and 1 H)", "r²SCAN": 0.13, "LAK": 0.1, "HSE06": 0.14}, {"member": "cell 3, site 85, In 28 (4 O and 1 H)", "r²SCAN": 0.31, "LAK": 0.31, "HSE06": 0.34}, {"member": "cell 3, site 87, In 15 (4 O and 1 H)", "r²SCAN": 0.22, "LAK": 0.22, "HSE06": 0.22}, {"member": "cell 4, site 117, In 59 (3 O and 1 H)", "LAK": 0.58, "HSE06": 0.69}, {"member": "cell 4, site 123, In 30 (4 O and 1 H)", "r²SCAN": 0.21, "LAK": 0.21, "HSE06": 0.22}, {"member": "cell 5, site 167, In 32 (4 O and 1 H)", "r²SCAN": 0.56, "LAK": 0.58, "HSE06": 0.6}, {"member": "cell 5, site 176, In 56 (4 O and 1 H)", "r²SCAN": 0.37, "LAK": 0.36, "HSE06": 0.38}, {"member": "cell 6, site 133, In 36 (4 O and 1 H)", "r²SCAN": 0.44, "LAK": 0.42, "HSE06": 0.48}, {"member": "cell 6, site 79, In 1 (3 O and 1 H)", "r²SCAN": 0.43, "LAK": 0.4, "HSE06": 0.44}]}, {"quantity": "the O 1s shift of the most changed O within 4 Å at charge +1, with the hole, in eV", "methods_and_checks": ["Plane-wave PAW DFT in VASP 6.6.1, with the potentials In_d, Ga_d_GW, Zn, O and H, at 450 eV, in a periodic amorphous cell of about 72 metal atoms, made self-consistent at the one k-point (¼, ¼, ¼). Each run begins with a rough one in PBEsol, which in a charged cell gives a BRMIX warning, as it starts from neutral atoms. Every run is a single point at a structure that r²SCAN relaxed in our DFT code, in a cell that a learned potential had quenched. A defect's structure is a minimum from a search about one site. It needn't be the lowest there, nor its charge the stable one. The cell has one defect for about 100 O, and a uniform background cancels any charge. Its O are matched to the perfect film's by the least movement, which also names any vacant site, and a distance from the defect is from the nearest of that site and its H. r²SCAN and LAK are meta-GGAs, and HSE06 is a screened hybrid. A shift is a core electron's binding energy, as XPS sees it, less its element's mean in the perfect cell. An initial-state shift has no hole, and is that of the depth of r²SCAN's 1s level, for the metals too. A shift with the hole comes from the cost in total energy of taking an electron from one atom's O 1s, In 3d, Ga 2p or Zn 2p shell and out of the cell, while the valence electrons relax, without spin, and the atoms and the other core electrons are held. That cost less the 1s level's depth is set against its mean over eight O, or two atoms of that metal, drawn at random from the perfect cell, and the difference is added to the initial-state shift. A defect's cell is aligned with the perfect one on the levels of the half of the atoms that lie furthest from the defect. The atoms described are any hydroxyl's O, the nearest metal to any H on metal and, where electrons are trapped, the nearby metal or pair of metals whose spheres gain most s electrons in r²SCAN. Beside an H, those must also match the metals that hold the electrons in our DFT code. If that leaves no O or no metal, the most changed one is added, which is that within 4 Å whose 1s level the defect moves most, up or down. In, Ga and Zn count as bonded to O within 2.65, 2.35 and 2.5 Å, and to H within 2.45, 2.2 and 2.25, and H to O within 1.3. An initial-state shift can have the wrong sign beside a defect: in our first 450 or so defects, r²SCAN's hole added 0.4 to 1.0 eV at a hydroxyl, and took 0.3 to 1.0 eV from a metal with trapped electrons, 0.2 ± 0.1 from a hydride's metal and 0.1 ± 0.2 from an O beside a vacancy. Beside a charged defect that was alone, with no free carriers, the shifts would be roughly 0.2 eV higher for each positive charge and lower for each negative one, which can be 100% of them, and that isn't added. The few drawn atoms leave the zero of the shifts with a hole unsure by about 0.04 eV, or 8% of a shift of 0.5 eV. In five defects' cells, a cutoff of 600 eV or four k-points moved r²SCAN's shifts by at most 0.01 eV, or 2% of their mean size. Between gases, such shifts were within about 5% of those of PySCF with all electrons, though each metal had only two or three gases. No larger cell was tried, and no second code has repeated a film. Against hydroxyls' measured O 1s shifts in eight crystalline hydroxides and oxyhydroxides, r²SCAN's were 14% (0.16 eV) off on average, mostly too small, which passes our bar of 25%. LAK's and HSE06's were 12% off. In amorphous InGaZnO₄, ZnGa₂O₄ and ZnAl₂O₄, seven separations of O 1s from a metal's line, less the same in that metal's own oxide, were 92% (0.23 eV) off in r²SCAN, which misses that bar, though the sources themselves scatter by 0.1 to 0.3 eV. The shifts of metal–metal bonds in GaSe and InSe had the right sign and were 33% too small, but are too few for a test. No shift at a vacancy or a hydride was checked."], "members": [{"member": "cell 1, site 130, O 165 (In3Ga)", "r²SCAN": 0.87, "LAK": 0.88, "HSE06": 0.89}, {"member": "cell 1, site 141, O 73 (In4)", "r²SCAN": 0.21, "LAK": 0.21, "HSE06": 0.21}, {"member": "cell 1, site 161, O 111 (In3Ga)", "LAK": 0.3, "HSE06": 0.33}, {"r²SCAN": 0.47, "LAK": 0.49, "HSE06": 0.51}, {"member": "cell 2, site 77, O 168 (In2GaZn)", "r²SCAN": 0.78, "LAK": 0.79, "HSE06": 0.82}, {"member": "cell 2, site 94, O 137 (In4)", "r²SCAN": 0.14, "LAK": 0.13, "HSE06": 0.16}, {"member": "cell 3, site 150, O 118 (In3)", "r²SCAN": -0.2, "LAK": -0.2, "HSE06": -0.2}, {"member": "cell 3, site 85, O 88 (In3)", "r²SCAN": 0.01, "LAK": 0.04, "HSE06": 0.02}, {"member": "cell 3, site 87, O 160 (In3Zn)", "r²SCAN": -0.11, "LAK": -0.13, "HSE06": -0.12}, {"member": "cell 4, site 117, O 89 (In3Zn)", "r²SCAN": 0.53, "LAK": 0.51, "HSE06": 0.55}, {"member": "cell 4, site 123, O 124 (In2Zn2)", "LAK": 0.59}, {"member": "cell 4, site 130, O 164 (In4)", "r²SCAN": 0.24, "LAK": 0.24, "HSE06": 0.28}, {"member": "cell 5, site 167, O 106 (In2Zn)", "r²SCAN": 0.28, "LAK": 0.28, "HSE06": 0.28}, {"member": "cell 5, site 176, O 94 (In4)", "r²SCAN": 0.18, "LAK": 0.2, "HSE06": 0.19}, {"note": "Its form lies over another that a wider search found at its site."}, {"member": "cell 6, site 133, O 81 (In3)", "r²SCAN": 0.19, "LAK": 0.22, "HSE06": 0.19}, {"member": "cell 6, site 79, O 89 (In3)", "r²SCAN": -0.46, "LAK": -0.46, "HSE06": -0.49}, {"member": "cell 7, site 116, O 87 (In3)", "note": "Its form relaxes to another structure in HSE06.", "r²SCAN": 0.05, "LAK": 0.07, "HSE06": 0.06}, {"member": "cell 7, site 128, O 165 (In3)", "r²SCAN": -0.12, "LAK": -0.12, "HSE06": -0.11}, {"member": "cell 7, site 153, O 100 (InGaZn)", "note": "Its form relaxes to another structure in HSE06.", "r²SCAN": -0.01, "LAK": 0.01, "HSE06": -0.03}]}, {"quantity": "the O 1s shift of the most changed O within 4 Å at charge −1 (with two electrons trapped on metals), with the hole, in eV", "methods_and_checks": ["Plane-wave PAW DFT in VASP 6.6.1, with the potentials In_d, Ga_d_GW, Zn, O and H, at 450 eV, in a periodic amorphous cell of about 72 metal atoms, made self-consistent at the one k-point (¼, ¼, ¼). Each run begins with a rough one in PBEsol, which in a charged cell gives a BRMIX warning, as it starts from neutral atoms. Every run is a single point at a structure that r²SCAN relaxed in our DFT code, in a cell that a learned potential had quenched. A defect's structure is a minimum from a search about one site. It needn't be the lowest there, nor its charge the stable one. The cell has one defect for about 100 O, and a uniform background cancels any charge. Its O are matched to the perfect film's by the least movement, which also names any vacant site, and a distance from the defect is from the nearest of that site and its H. r²SCAN and LAK are meta-GGAs, and HSE06 is a screened hybrid. A shift is a core electron's binding energy, as XPS sees it, less its element's mean in the perfect cell. An initial-state shift has no hole, and is that of the depth of r²SCAN's 1s level, for the metals too. A shift with the hole comes from the cost in total energy of taking an electron from one atom's O 1s, In 3d, Ga 2p or Zn 2p shell and out of the cell, while the valence electrons relax, without spin, and the atoms and the other core electrons are held. That cost less the 1s level's depth is set against its mean over eight O, or two atoms of that metal, drawn at random from the perfect cell, and the difference is added to the initial-state shift. A defect's cell is aligned with the perfect one on the levels of the half of the atoms that lie furthest from the defect. The atoms described are any hydroxyl's O, the nearest metal to any H on metal and, where electrons are trapped, the nearby metal or pair of metals whose spheres gain most s electrons in r²SCAN. Beside an H, those must also match the metals that hold the electrons in our DFT code. If that leaves no O or no metal, the most changed one is added, which is that within 4 Å whose 1s level the defect moves most, up or down. In, Ga and Zn count as bonded to O within 2.65, 2.35 and 2.5 Å, and to H within 2.45, 2.2 and 2.25, and H to O within 1.3. An initial-state shift can have the wrong sign beside a defect: in our first 450 or so defects, r²SCAN's hole added 0.4 to 1.0 eV at a hydroxyl, and took 0.3 to 1.0 eV from a metal with trapped electrons, 0.2 ± 0.1 from a hydride's metal and 0.1 ± 0.2 from an O beside a vacancy. Beside a charged defect that was alone, with no free carriers, the shifts would be roughly 0.2 eV higher for each positive charge and lower for each negative one, which can be 100% of them, and that isn't added. The few drawn atoms leave the zero of the shifts with a hole unsure by about 0.04 eV, or 8% of a shift of 0.5 eV. In five defects' cells, a cutoff of 600 eV or four k-points moved r²SCAN's shifts by at most 0.01 eV, or 2% of their mean size. Between gases, such shifts were within about 5% of those of PySCF with all electrons, though each metal had only two or three gases. No larger cell was tried, and no second code has repeated a film. Against hydroxyls' measured O 1s shifts in eight crystalline hydroxides and oxyhydroxides, r²SCAN's were 14% (0.16 eV) off on average, mostly too small, which passes our bar of 25%. LAK's and HSE06's were 12% off. In amorphous InGaZnO₄, ZnGa₂O₄ and ZnAl₂O₄, seven separations of O 1s from a metal's line, less the same in that metal's own oxide, were 92% (0.23 eV) off in r²SCAN, which misses that bar, though the sources themselves scatter by 0.1 to 0.3 eV. The shifts of metal–metal bonds in GaSe and InSe had the right sign and were 33% too small, but are too few for a test. No shift at a vacancy or a hydride was checked."], "members": [{"member": "cell 1, site 130, O 88 (In2Ga)", "note": "Its form is shallow in r²SCAN, and may ionise in a larger cell. Its form lies over another that a wider search found at its site. Its form is of a sort that in HSE06 is almost never as stable as charge +1, except in Ga-rich films with no In.", "r²SCAN": -0.4, "LAK": -0.42, "HSE06": -0.42}, {"member": "cell 1, site 130, from a later search, O 93 (In2Zn)", "note": "Its form is shallow in r²SCAN, and may ionise in a larger cell. Its form is of a sort that in HSE06 is almost never as stable as charge +1, except in Ga-rich films with no In.", "HSE06": -0.71}, {"member": "cell 1, site 141, O 116 (In2Zn)", "note": "Its form is shallow in r²SCAN, and may ionise in a larger cell. Its form lies over another that a wider search found at its site. Its form is of a sort that in HSE06 is almost never as stable as charge +1, except in Ga-rich films with no In.", "r²SCAN": -0.74, "LAK": -0.8, "HSE06": -0.8}, {"member": "cell 1, site 161, O 111 (In3Ga)", "note": "Its form is shallow in r²SCAN, and may ionise in a larger cell. Its form is of a sort that in HSE06 is almost never as stable as charge +1, except in Ga-rich films with no In.", "LAK": 0.27, "HSE06": 0.33}, {"member": "cell 2, site 141, O 137 (In4)", "note": "Its form is shallow in r²SCAN, and may ionise in a larger cell. Its form is of a sort that in HSE06 is almost never as stable as charge +1, except in Ga-rich films with no In.", "LAK": -0.69, "HSE06": -0.71}, {"member": "cell 2, site 94, O 86 (In3)", "note": "Its form is shallow in r²SCAN, and may ionise in a larger cell. Its form leaves a lasting rearrangement of the film. Its form lies over another that a wider search found at its site. Its form is of a sort that in HSE06 is almost never as stable as charge +1, except in Ga-rich films with no In.", "r²SCAN": -0.49, "LAK": -0.51, "HSE06": -0.51}, {"member": "cell 3, site 150, O 127 (In2Zn)", "note": "Its form is shallow in r²SCAN, and may ionise in a larger cell. Its form lies over another that a wider search found at its site. Its form is of a sort that in HSE06 is almost never as stable as charge +1, except in Ga-rich films with no In.", "LAK": -0.36, "HSE06": -0.39}, {"member": "cell 3, site 150, from a later search, O 127 (In3Zn)", "note": "Its form is shallow in r²SCAN, and may ionise in a larger cell. Its form is of a sort that in HSE06 is almost never as stable as charge +1, except in Ga-rich films with no In.", "r²SCAN": -0.39, "LAK": -0.44, "HSE06": -0.43}, {"member": "cell 3, site 85, O 119 (In4)", "note": "Its form is shallow in r²SCAN, and may ionise in a larger cell. Its form is of a sort that in HSE06 is almost never as stable as charge +1, except in Ga-rich films with no In.", "r²SCAN": 0.13, "LAK": 0.13, "HSE06": 0.13}, {"member": "cell 4, site 117, O 156 (In2Ga)", "note": "Its form is shallow in r²SCAN, and may ionise in a larger cell. Its form leaves a lasting rearrangement of the film. Its form lies over another that a wider search found at its site. Its form is of a sort that in HSE06 is almost never as stable as charge +1, except in Ga-rich films with no In.", "r²SCAN": 0.24, "LAK": 0.18}, {"member": "cell 4, site 117, from a later search, O 156 (In2Ga)", "note": "Its form is shallow in r²SCAN, and may ionise in a larger cell. Its form lies over another that a wider search found at its site. Its form is of a sort that in HSE06 is almost never as stable as charge +1, except in Ga-rich films with no In.", "r²SCAN": 0.56, "LAK": 0.54, "HSE06": 0.6}, {"member": "cell 4, site 123, O 121 (In3)", "note": "Its form is shallow in r²SCAN, and may ionise in a larger cell. Its form lies over another that a wider search found at its site. Its form is of a sort that in HSE06 is almost never as stable as charge +1, except in Ga-rich films with no In.", "r²SCAN": -0.23, "LAK": -0.25, "HSE06": -0.23}, {"member": "cell 4, site 123, from a later search, O 95 (In3Zn)", "note": "Its form is shallow in r²SCAN, and may ionise in a larger cell. Its form is of a sort that in HSE06 is almost never as stable as charge +1, except in Ga-rich films with no In.", "r²SCAN": -0.07, "LAK": -0.1, "HSE06": -0.08}, {"member": "cell 4, site 130, O 127 (In2Zn)", "note": "Its form is shallow in r²SCAN, and may ionise in a larger cell. Its form leaves a lasting rearrangement of the film. Its form lies over another that a wider search found at its site. Its form is of a sort that in HSE06 is almost never as stable as charge +1, except in Ga-rich films with no In.", "r²SCAN": -0.34, "LAK": -0.36, "HSE06": -0.37}, {"member": "cell 5, site 167, O 172 (In3)", "note": "Its form is shallow in r²SCAN, and may ionise in a larger cell. Its form is of a sort that in HSE06 is almost never as stable as charge +1, except in Ga-rich films with no In.", "r²SCAN": -0.27, "LAK": -0.27, "HSE06": -0.28}, {"member": "cell 5, site 176, O 140 (In2GaZn)", "note": "Its form is of a sort that in HSE06 is almost never as stable as charge +1, except in Ga-rich films with no In.", "r²SCAN": 0.21, "LAK": 0.2, "HSE06": 0.18}, {"member": "cell 5, site 95, O 104 (In4)", "note": "Its form is shallow in r²SCAN, and may ionise in a larger cell. Its form lies over another that a wider search found at its site. Its form is of a sort that in HSE06 is almost never as stable as charge +1, except in Ga-rich films with no In.", "r²SCAN": -0.23, "LAK": -0.24, "HSE06": -0.25}, {"note": "Its form is shallow in r²SCAN, and may ionise in a larger cell. Its form leaves a lasting rearrangement of the film. Its form lies over another that a wider search found at its site. Its form is of a sort that in HSE06 is almost never as stable as charge +1, except in Ga-rich films with no In.", "r²SCAN": -0.36, "LAK": -0.4, "HSE06": -0.42}, {"member": "cell 6, site 133, O 74 (In3Zn)", "note": "Its form is shallow in r²SCAN, and may ionise in a larger cell. Its form leaves a lasting rearrangement of the film. Its form is of a sort that in HSE06 is almost never as stable as charge +1, except in Ga-rich films with no In.", "r²SCAN": 0.13, "LAK": 0.1, "HSE06": 0.08}, {"member": "cell 6, site 79, O 154 (In3Ga)", "note": "Its form is shallow in r²SCAN, and may ionise in a larger cell. Its form leaves a lasting rearrangement of the film. Its form lies over another that a wider search found at its site. Its form is of a sort that in HSE06 is almost never as stable as charge +1, except in Ga-rich films with no In.", "r²SCAN": 0.29, "LAK": 0.23, "HSE06": 0.27}, {"member": "cell 6, site 79, from a later search, O 143 (In3)", "note": "Its form is shallow in r²SCAN, and may ionise in a larger cell. Its form is of a sort that in HSE06 is almost never as stable as charge +1, except in Ga-rich films with no In.", "r²SCAN": 0.02, "LAK": 0.03, "HSE06": 0.01}, {"member": "cell 7, site 116, O 139 (In2GaZn)", "note": "Its form is of a sort that in HSE06 is almost never as stable as charge +1, except in Ga-rich films with no In. Its form relaxes to another structure in HSE06.", "r²SCAN": 0.23, "LAK": 0.23, "HSE06": 0.21}, {"member": "cell 7, site 128, O 103 (InGaZn)", "note": "Its form is shallow in r²SCAN, and may ionise in a larger cell. Its form lies over another that a wider search found at its site. Its form is of a sort that in HSE06 is almost never as stable as charge +1, except in Ga-rich films with no In.", "r²SCAN": 0.05, "LAK": 0.03, "HSE06": 0.01}]}, {"quantity": "the In 3d shift of a metal with a share of the trapped electrons at charge −1 (with two electrons trapped on metals), with the hole, in eV", "methods_and_checks": ["Plane-wave PAW DFT in VASP 6.6.1, with the potentials In_d, Ga_d_GW, Zn, O and H, at 450 eV, in a periodic amorphous cell of about 72 metal atoms, made self-consistent at the one k-point (¼, ¼, ¼). Each run begins with a rough one in PBEsol, which in a charged cell gives a BRMIX warning, as it starts from neutral atoms. Every run is a single point at a structure that r²SCAN relaxed in our DFT code, in a cell that a learned potential had quenched. A defect's structure is a minimum from a search about one site. It needn't be the lowest there, nor its charge the stable one. The cell has one defect for about 100 O, and a uniform background cancels any charge. Its O are matched to the perfect film's by the least movement, which also names any vacant site, and a distance from the defect is from the nearest of that site and its H. r²SCAN and LAK are meta-GGAs, and HSE06 is a screened hybrid. A shift is a core electron's binding energy, as XPS sees it, less its element's mean in the perfect cell. An initial-state shift has no hole, and is that of the depth of r²SCAN's 1s level, for the metals too. A shift with the hole comes from the cost in total energy of taking an electron from one atom's O 1s, In 3d, Ga 2p or Zn 2p shell and out of the cell, while the valence electrons relax, without spin, and the atoms and the other core electrons are held. That cost less the 1s level's depth is set against its mean over eight O, or two atoms of that metal, drawn at random from the perfect cell, and the difference is added to the initial-state shift. A defect's cell is aligned with the perfect one on the levels of the half of the atoms that lie furthest from the defect. The atoms described are any hydroxyl's O, the nearest metal to any H on metal and, where electrons are trapped, the nearby metal or pair of metals whose spheres gain most s electrons in r²SCAN. Beside an H, those must also match the metals that hold the electrons in our DFT code. If that leaves no O or no metal, the most changed one is added, which is that within 4 Å whose 1s level the defect moves most, up or down. In, Ga and Zn count as bonded to O within 2.65, 2.35 and 2.5 Å, and to H within 2.45, 2.2 and 2.25, and H to O within 1.3. An initial-state shift can have the wrong sign beside a defect: in our first 450 or so defects, r²SCAN's hole added 0.4 to 1.0 eV at a hydroxyl, and took 0.3 to 1.0 eV from a metal with trapped electrons, 0.2 ± 0.1 from a hydride's metal and 0.1 ± 0.2 from an O beside a vacancy. Beside a charged defect that was alone, with no free carriers, the shifts would be roughly 0.2 eV higher for each positive charge and lower for each negative one, which can be 100% of them, and that isn't added. The few drawn atoms leave the zero of the shifts with a hole unsure by about 0.04 eV, or 8% of a shift of 0.5 eV. In five defects' cells, a cutoff of 600 eV or four k-points moved r²SCAN's shifts by at most 0.01 eV, or 2% of their mean size. Between gases, such shifts were within about 5% of those of PySCF with all electrons, though each metal had only two or three gases. No larger cell was tried, and no second code has repeated a film. Against hydroxyls' measured O 1s shifts in eight crystalline hydroxides and oxyhydroxides, r²SCAN's were 14% (0.16 eV) off on average, mostly too small, which passes our bar of 25%. LAK's and HSE06's were 12% off. In amorphous InGaZnO₄, ZnGa₂O₄ and ZnAl₂O₄, seven separations of O 1s from a metal's line, less the same in that metal's own oxide, were 92% (0.23 eV) off in r²SCAN, which misses that bar, though the sources themselves scatter by 0.1 to 0.3 eV. The shifts of metal–metal bonds in GaSe and InSe had the right sign and were 33% too small, but are too few for a test. No shift at a vacancy or a hydride was checked."], "members": [{"member": "cell 1, site 130, from a later search, In 50 (4 O)", "note": "Its form is shallow in r²SCAN, and may ionise in a larger cell. Its form is of a sort that in HSE06 is almost never as stable as charge +1, except in Ga-rich films with no In.", "LAK": -0.11, "HSE06": -0.23}, {"member": "cell 1, site 141, In 0 (4 O)", "note": "Its form is shallow in r²SCAN, and may ionise in a larger cell. Its form lies over another that a wider search found at its site. Its form is of a sort that in HSE06 is almost never as stable as charge +1, except in Ga-rich films with no In.", "r²SCAN": -0.44, "LAK": -0.46, "HSE06": -0.55}, {"member": "cell 1, site 161, In 27 (4 O)", "note": "Its form is shallow in r²SCAN, and may ionise in a larger cell. Its form is of a sort that in HSE06 is almost never as stable as charge +1, except in Ga-rich films with no In.", "r²SCAN": -0.38, "LAK": -0.41, "HSE06": -0.44}, {"member": "cell 1, site 161, In 7 (3 O)", "note": "Its form is shallow in r²SCAN, and may ionise in a larger cell. Its form is of a sort that in HSE06 is almost never as stable as charge +1, except in Ga-rich films with no In.", "r²SCAN": -0.12, "LAK": -0.18, "HSE06": -0.13}, {"member": "cell 2, site 141, In 15 (4 O)", "note": "Its form is shallow in r²SCAN, and may ionise in a larger cell. Its form is of a sort that in HSE06 is almost never as stable as charge +1, except in Ga-rich films with no In.", "r²SCAN": -0.51, "LAK": -0.56}, {"member": "cell 2, site 141, In 8 (4 O)", "note": "Its form is shallow in r²SCAN, and may ionise in a larger cell. Its form is of a sort that in HSE06 is almost never as stable as charge +1, except in Ga-rich films with no In.", "r²SCAN": -0.76, "LAK": -0.83, "HSE06": -0.9}, {"member": "cell 3, site 150, In 26 (3 O and 1 H)", "note": "Its form is shallow in r²SCAN, and may ionise in a larger cell. Its form lies over another that a wider search found at its site. Its form is of a sort that in HSE06 is almost never as stable as charge +1, except in Ga-rich films with no In.", "r²SCAN": -0.25, "HSE06": -0.31}, {"member": "cell 3, site 150, In 53 (4 O)", "note": "Its form is shallow in r²SCAN, and may ionise in a larger cell. Its form lies over another that a wider search found at its site. Its form is of a sort that in HSE06 is almost never as stable as charge +1, except in Ga-rich films with no In.", "r²SCAN": -0.66, "LAK": -0.71, "HSE06": -0.76}, {"member": "cell 3, site 150, from a later search, In 13 (4 O)", "note": "Its form is shallow in r²SCAN, and may ionise in a larger cell. Its form is of a sort that in HSE06 is almost never as stable as charge +1, except in Ga-rich films with no In.", "r²SCAN": -0.25, "LAK": -0.26, "HSE06": -0.28}, {"member": "cell 3, site 150, from a later search, In 26 (3 O and 1 H)", "note": "Its form is shallow in r²SCAN, and may ionise in a larger cell. Its form is of a sort that in HSE06 is almost never as stable as charge +1, except in Ga-rich films with no In.", "r²SCAN": -0.44, "LAK": -0.5, "HSE06": -0.45}, {"member": "cell 3, site 85, In 21 (4 O)", "note": "Its form is shallow in r²SCAN, and may ionise in a larger cell. Its form is of a sort that in HSE06 is almost never as stable as charge +1, except in Ga-rich films with no In.", "r²SCAN": -0.64, "LAK": -0.68, "HSE06": -0.71}, {"member": "cell 4, site 117, In 59 (3 O)", "note": "Its form is shallow in r²SCAN, and may ionise in a larger cell. Its form leaves a lasting rearrangement of the film. Its form lies over another that a wider search found at its site. Its form is of a sort that in HSE06 is almost never as stable as charge +1, except in Ga-rich films with no In.", "r²SCAN": -1.03, "LAK": -1.1, "HSE06": -1.24}, {"member": "cell 4, site 117, from a later search, In 51 (4 O)", "note": "Its form is shallow in r²SCAN, and may ionise in a larger cell. Its form lies over another that a wider search found at its site. Its form is of a sort that in HSE06 is almost never as stable as charge +1, except in Ga-rich films with no In.", "r²SCAN": -0.14, "LAK": -0.14, "HSE06": -0.16}, {"member": "cell 4, site 117, from a later search, In 59 (3 O and 1 H)", "note": "Its form is shallow in r²SCAN, and may ionise in a larger cell. Its form lies over another that a wider search found at its site. Its form is of a sort that in HSE06 is almost never as stable as charge +1, except in Ga-rich films with no In.", "r²SCAN": -0.22, "LAK": -0.28, "HSE06": -0.23}, {"member": "cell 4, site 123, In 18 (4 O)", "note": "Its form is shallow in r²SCAN, and may ionise in a larger cell. Its form lies over another that a wider search found at its site. Its form is of a sort that in HSE06 is almost never as stable as charge +1, except in Ga-rich films with no In.", "r²SCAN": -0.28, "LAK": -0.33}, {"member": "cell 4, site 123, In 56 (3 O)", "note": "Its form is shallow in r²SCAN, and may ionise in a larger cell. Its form lies over another that a wider search found at its site. Its form is of a sort that in HSE06 is almost never as stable as charge +1, except in Ga-rich films with no In.", "r²SCAN": -0.16, "LAK": -0.18, "HSE06": -0.18}, {"member": "cell 4, site 123, from a later search, In 28 (4 O)", "note": "Its form is shallow in r²SCAN, and may ionise in a larger cell. Its form is of a sort that in HSE06 is almost never as stable as charge +1, except in Ga-rich films with no In.", "r²SCAN": -0.58, "LAK": -0.66, "HSE06": -0.67}, {"member": "cell 4, site 123, from a later search, In 30 (4 O)", "note": "Its form is shallow in r²SCAN, and may ionise in a larger cell. Its form is of a sort that in HSE06 is almost never as stable as charge +1, except in Ga-rich films with no In.", "r²SCAN": -0.56, "LAK": -0.58}, {"member": "cell 4, site 130, In 13 (4 O)", "note": "Its form is shallow in r²SCAN, and may ionise in a larger cell. Its form leaves a lasting rearrangement of the film. Its form lies over another that a wider search found at its site. Its form is of a sort that in HSE06 is almost never as stable as charge +1, except in Ga-rich films with no In.", "r²SCAN": -0.5, "LAK": -0.5}, {"member": "cell 5, site 167, In 32 (3 O)", "note": "Its form is shallow in r²SCAN, and may ionise in a larger cell. Its form is of a sort that in HSE06 is almost never as stable as charge +1, except in Ga-rich films with no In.", "r²SCAN": -0.14, "HSE06": -0.14}, {"member": "cell 5, site 167, In 6 (4 O)", "note": "Its form is shallow in r²SCAN, and may ionise in a larger cell. Its form is of a sort that in HSE06 is almost never as stable as charge +1, except in Ga-rich films with no In.", "LAK": -0.34, "HSE06": -0.34}, {"member": "cell 5, site 176, In 56 (3 O and 1 H)", "note": "Its form is of a sort that in HSE06 is almost never as stable as charge +1, except in Ga-rich films with no In.", "r²SCAN": 0.08, "LAK": 0.07, "HSE06": 0.08}, {"member": "cell 5, site 95, In 25 (4 O)", "note": "Its form is shallow in r²SCAN, and may ionise in a larger cell. Its form lies over another that a wider search found at its site. Its form is of a sort that in HSE06 is almost never as stable as charge +1, except in Ga-rich films with no In.", "r²SCAN": -0.35, "LAK": -0.36, "HSE06": -0.4}, {"note": "Its form is shallow in r²SCAN, and may ionise in a larger cell. Its form leaves a lasting rearrangement of the film. Its form lies over another that a wider search found at its site. Its form is of a sort that in HSE06 is almost never as stable as charge +1, except in Ga-rich films with no In.", "r²SCAN": -0.17, "LAK": -0.19, "HSE06": -0.24}, {"member": "cell 6, site 133, In 2 (5 O)", "note": "Its form is shallow in r²SCAN, and may ionise in a larger cell. Its form leaves a lasting rearrangement of the film. Its form is of a sort that in HSE06 is almost never as stable as charge +1, except in Ga-rich films with no In.", "r²SCAN": -0.19, "LAK": -0.23, "HSE06": -0.25}, {"member": "cell 6, site 133, In 8 (4 O)", "note": "Its form is shallow in r²SCAN, and may ionise in a larger cell. Its form leaves a lasting rearrangement of the film. Its form is of a sort that in HSE06 is almost never as stable as charge +1, except in Ga-rich films with no In.", "r²SCAN": -0.16, "LAK": -0.21, "HSE06": -0.21}, {"member": "cell 6, site 79, In 1 (3 O)", "note": "Its form is shallow in r²SCAN, and may ionise in a larger cell. Its form leaves a lasting rearrangement of the film. Its form lies over another that a wider search found at its site. Its form is of a sort that in HSE06 is almost never as stable as charge +1, except in Ga-rich films with no In.", "r²SCAN": -0.53, "LAK": -0.58, "HSE06": -0.6}, {"member": "cell 6, site 79, from a later search, In 1 (3 O)", "note": "Its form is shallow in r²SCAN, and may ionise in a larger cell. Its form is of a sort that in HSE06 is almost never as stable as charge +1, except in Ga-rich films with no In.", "r²SCAN": -0.1, "LAK": -0.11, "HSE06": -0.1}, {"member": "cell 6, site 79, from a later search, In 26 (4 O)", "note": "Its form is shallow in r²SCAN, and may ionise in a larger cell. Its form is of a sort that in HSE06 is almost never as stable as charge +1, except in Ga-rich films with no In.", "r²SCAN": -0.13, "LAK": -0.16, "HSE06": -0.13}, {"member": "cell 7, site 116, In 32 (4 O)", "note": "Its form is of a sort that in HSE06 is almost never as stable as charge +1, except in Ga-rich films with no In. Its form relaxes to another structure in HSE06.", "r²SCAN": -0.16, "LAK": -0.21, "HSE06": -0.18}, {"member": "cell 7, site 128, In 10 (4 O)", "note": "Its form is shallow in r²SCAN, and may ionise in a larger cell. Its form lies over another that a wider search found at its site. Its form is of a sort that in HSE06 is almost never as stable as charge +1, except in Ga-rich films with no In.", "r²SCAN": -0.14, "LAK": -0.13, "HSE06": -0.18}, {"member": "cell 7, site 128, In 18 (4 O)", "note": "Its form is shallow in r²SCAN, and may ionise in a larger cell. Its form lies over another that a wider search found at its site. Its form is of a sort that in HSE06 is almost never as stable as charge +1, except in Ga-rich films with no In.", "r²SCAN": -0.27, "LAK": -0.36, "HSE06": -0.29}]}, {"quantity": "the Ga 2p shift of the nearest metal to an H on metal at charge −1 (with two electrons trapped on metals), with the hole, in eV", "methods_and_checks": ["Plane-wave PAW DFT in VASP 6.6.1, with the potentials In_d, Ga_d_GW, Zn, O and H, at 450 eV, in a periodic amorphous cell of about 72 metal atoms, made self-consistent at the one k-point (¼, ¼, ¼). Each run begins with a rough one in PBEsol, which in a charged cell gives a BRMIX warning, as it starts from neutral atoms. Every run is a single point at a structure that r²SCAN relaxed in our DFT code, in a cell that a learned potential had quenched. A defect's structure is a minimum from a search about one site. It needn't be the lowest there, nor its charge the stable one. The cell has one defect for about 100 O, and a uniform background cancels any charge. Its O are matched to the perfect film's by the least movement, which also names any vacant site, and a distance from the defect is from the nearest of that site and its H. r²SCAN and LAK are meta-GGAs, and HSE06 is a screened hybrid. A shift is a core electron's binding energy, as XPS sees it, less its element's mean in the perfect cell. An initial-state shift has no hole, and is that of the depth of r²SCAN's 1s level, for the metals too. A shift with the hole comes from the cost in total energy of taking an electron from one atom's O 1s, In 3d, Ga 2p or Zn 2p shell and out of the cell, while the valence electrons relax, without spin, and the atoms and the other core electrons are held. That cost less the 1s level's depth is set against its mean over eight O, or two atoms of that metal, drawn at random from the perfect cell, and the difference is added to the initial-state shift. A defect's cell is aligned with the perfect one on the levels of the half of the atoms that lie furthest from the defect. The atoms described are any hydroxyl's O, the nearest metal to any H on metal and, where electrons are trapped, the nearby metal or pair of metals whose spheres gain most s electrons in r²SCAN. Beside an H, those must also match the metals that hold the electrons in our DFT code. If that leaves no O or no metal, the most changed one is added, which is that within 4 Å whose 1s level the defect moves most, up or down. In, Ga and Zn count as bonded to O within 2.65, 2.35 and 2.5 Å, and to H within 2.45, 2.2 and 2.25, and H to O within 1.3. An initial-state shift can have the wrong sign beside a defect: in our first 450 or so defects, r²SCAN's hole added 0.4 to 1.0 eV at a hydroxyl, and took 0.3 to 1.0 eV from a metal with trapped electrons, 0.2 ± 0.1 from a hydride's metal and 0.1 ± 0.2 from an O beside a vacancy. Beside a charged defect that was alone, with no free carriers, the shifts would be roughly 0.2 eV higher for each positive charge and lower for each negative one, which can be 100% of them, and that isn't added. The few drawn atoms leave the zero of the shifts with a hole unsure by about 0.04 eV, or 8% of a shift of 0.5 eV. In five defects' cells, a cutoff of 600 eV or four k-points moved r²SCAN's shifts by at most 0.01 eV, or 2% of their mean size. Between gases, such shifts were within about 5% of those of PySCF with all electrons, though each metal had only two or three gases. No larger cell was tried, and no second code has repeated a film. Against hydroxyls' measured O 1s shifts in eight crystalline hydroxides and oxyhydroxides, r²SCAN's were 14% (0.16 eV) off on average, mostly too small, which passes our bar of 25%. LAK's and HSE06's were 12% off. In amorphous InGaZnO₄, ZnGa₂O₄ and ZnAl₂O₄, seven separations of O 1s from a metal's line, less the same in that metal's own oxide, were 92% (0.23 eV) off in r²SCAN, which misses that bar, though the sources themselves scatter by 0.1 to 0.3 eV. The shifts of metal–metal bonds in GaSe and InSe had the right sign and were 33% too small, but are too few for a test. No shift at a vacancy or a hydride was checked."], "members": [{"member": "cell 4, site 130, Ga 64 (3 O and 1 H)", "note": "Its form is shallow in r²SCAN, and may ionise in a larger cell. Its form leaves a lasting rearrangement of the film. Its form lies over another that a wider search found at its site. Its form is of a sort that in HSE06 is almost never as stable as charge +1, except in Ga-rich films with no In.", "LAK": 0.1, "HSE06": 0.08}, {"member": "cell 7, site 128, Ga 65 (3 O and 1 H)", "note": "Its form is shallow in r²SCAN, and may ionise in a larger cell. Its form lies over another that a wider search found at its site. Its form is of a sort that in HSE06 is almost never as stable as charge +1, except in Ga-rich films with no In.", "r²SCAN": 0.3, "HSE06": 0.27}]}, {"quantity": "the Ga 2p shift of the nearest metal to an H on metal at charge +1, with the hole, in eV", "methods_and_checks": ["Plane-wave PAW DFT in VASP 6.6.1, with the potentials In_d, Ga_d_GW, Zn, O and H, at 450 eV, in a periodic amorphous cell of about 72 metal atoms, made self-consistent at the one k-point (¼, ¼, ¼). Each run begins with a rough one in PBEsol, which in a charged cell gives a BRMIX warning, as it starts from neutral atoms. Every run is a single point at a structure that r²SCAN relaxed in our DFT code, in a cell that a learned potential had quenched. A defect's structure is a minimum from a search about one site. It needn't be the lowest there, nor its charge the stable one. The cell has one defect for about 100 O, and a uniform background cancels any charge. Its O are matched to the perfect film's by the least movement, which also names any vacant site, and a distance from the defect is from the nearest of that site and its H. r²SCAN and LAK are meta-GGAs, and HSE06 is a screened hybrid. A shift is a core electron's binding energy, as XPS sees it, less its element's mean in the perfect cell. An initial-state shift has no hole, and is that of the depth of r²SCAN's 1s level, for the metals too. A shift with the hole comes from the cost in total energy of taking an electron from one atom's O 1s, In 3d, Ga 2p or Zn 2p shell and out of the cell, while the valence electrons relax, without spin, and the atoms and the other core electrons are held. That cost less the 1s level's depth is set against its mean over eight O, or two atoms of that metal, drawn at random from the perfect cell, and the difference is added to the initial-state shift. A defect's cell is aligned with the perfect one on the levels of the half of the atoms that lie furthest from the defect. The atoms described are any hydroxyl's O, the nearest metal to any H on metal and, where electrons are trapped, the nearby metal or pair of metals whose spheres gain most s electrons in r²SCAN. Beside an H, those must also match the metals that hold the electrons in our DFT code. If that leaves no O or no metal, the most changed one is added, which is that within 4 Å whose 1s level the defect moves most, up or down. In, Ga and Zn count as bonded to O within 2.65, 2.35 and 2.5 Å, and to H within 2.45, 2.2 and 2.25, and H to O within 1.3. An initial-state shift can have the wrong sign beside a defect: in our first 450 or so defects, r²SCAN's hole added 0.4 to 1.0 eV at a hydroxyl, and took 0.3 to 1.0 eV from a metal with trapped electrons, 0.2 ± 0.1 from a hydride's metal and 0.1 ± 0.2 from an O beside a vacancy. Beside a charged defect that was alone, with no free carriers, the shifts would be roughly 0.2 eV higher for each positive charge and lower for each negative one, which can be 100% of them, and that isn't added. The few drawn atoms leave the zero of the shifts with a hole unsure by about 0.04 eV, or 8% of a shift of 0.5 eV. In five defects' cells, a cutoff of 600 eV or four k-points moved r²SCAN's shifts by at most 0.01 eV, or 2% of their mean size. Between gases, such shifts were within about 5% of those of PySCF with all electrons, though each metal had only two or three gases. No larger cell was tried, and no second code has repeated a film. Against hydroxyls' measured O 1s shifts in eight crystalline hydroxides and oxyhydroxides, r²SCAN's were 14% (0.16 eV) off on average, mostly too small, which passes our bar of 25%. LAK's and HSE06's were 12% off. In amorphous InGaZnO₄, ZnGa₂O₄ and ZnAl₂O₄, seven separations of O 1s from a metal's line, less the same in that metal's own oxide, were 92% (0.23 eV) off in r²SCAN, which misses that bar, though the sources themselves scatter by 0.1 to 0.3 eV. The shifts of metal–metal bonds in GaSe and InSe had the right sign and were 33% too small, but are too few for a test. No shift at a vacancy or a hydride was checked."], "members": [{"member": "cell 4, site 130, Ga 64 (3 O and 1 H)", "r²SCAN": 0.07, "LAK": 0.04, "HSE06": 0.05}, {"member": "cell 5, site 95, Ga 60 (3 O and 1 H)", "r²SCAN": 0.3}, {"note": "Its form lies over another that a wider search found at its site.", "r²SCAN": -0.03, "LAK": -0.06, "HSE06": -0.02}, {"member": "cell 7, site 116, Ga 62 (4 O and 1 H)", "note": "Its form relaxes to another structure in HSE06.", "r²SCAN": 0.1, "LAK": 0.14, "HSE06": 0.09}, {"member": "cell 7, site 128, Ga 65 (3 O and 1 H)", "r²SCAN": 0.7, "LAK": 0.71, "HSE06": 0.73}, {"member": "cell 7, site 153, Ga 64 (4 O and 1 H)", "note": "Its form relaxes to another structure in HSE06.", "r²SCAN": -0.05, "LAK": -0.01, "HSE06": -0.04}]}, {"quantity": "the Zn 2p shift of the nearest metal to an H on metal at charge −1 (with two electrons trapped on metals), with the hole, in eV", "methods_and_checks": ["Plane-wave PAW DFT in VASP 6.6.1, with the potentials In_d, Ga_d_GW, Zn, O and H, at 450 eV, in a periodic amorphous cell of about 72 metal atoms, made self-consistent at the one k-point (¼, ¼, ¼). Each run begins with a rough one in PBEsol, which in a charged cell gives a BRMIX warning, as it starts from neutral atoms. Every run is a single point at a structure that r²SCAN relaxed in our DFT code, in a cell that a learned potential had quenched. A defect's structure is a minimum from a search about one site. It needn't be the lowest there, nor its charge the stable one. The cell has one defect for about 100 O, and a uniform background cancels any charge. Its O are matched to the perfect film's by the least movement, which also names any vacant site, and a distance from the defect is from the nearest of that site and its H. r²SCAN and LAK are meta-GGAs, and HSE06 is a screened hybrid. A shift is a core electron's binding energy, as XPS sees it, less its element's mean in the perfect cell. An initial-state shift has no hole, and is that of the depth of r²SCAN's 1s level, for the metals too. A shift with the hole comes from the cost in total energy of taking an electron from one atom's O 1s, In 3d, Ga 2p or Zn 2p shell and out of the cell, while the valence electrons relax, without spin, and the atoms and the other core electrons are held. That cost less the 1s level's depth is set against its mean over eight O, or two atoms of that metal, drawn at random from the perfect cell, and the difference is added to the initial-state shift. A defect's cell is aligned with the perfect one on the levels of the half of the atoms that lie furthest from the defect. The atoms described are any hydroxyl's O, the nearest metal to any H on metal and, where electrons are trapped, the nearby metal or pair of metals whose spheres gain most s electrons in r²SCAN. Beside an H, those must also match the metals that hold the electrons in our DFT code. If that leaves no O or no metal, the most changed one is added, which is that within 4 Å whose 1s level the defect moves most, up or down. In, Ga and Zn count as bonded to O within 2.65, 2.35 and 2.5 Å, and to H within 2.45, 2.2 and 2.25, and H to O within 1.3. An initial-state shift can have the wrong sign beside a defect: in our first 450 or so defects, r²SCAN's hole added 0.4 to 1.0 eV at a hydroxyl, and took 0.3 to 1.0 eV from a metal with trapped electrons, 0.2 ± 0.1 from a hydride's metal and 0.1 ± 0.2 from an O beside a vacancy. Beside a charged defect that was alone, with no free carriers, the shifts would be roughly 0.2 eV higher for each positive charge and lower for each negative one, which can be 100% of them, and that isn't added. The few drawn atoms leave the zero of the shifts with a hole unsure by about 0.04 eV, or 8% of a shift of 0.5 eV. In five defects' cells, a cutoff of 600 eV or four k-points moved r²SCAN's shifts by at most 0.01 eV, or 2% of their mean size. Between gases, such shifts were within about 5% of those of PySCF with all electrons, though each metal had only two or three gases. No larger cell was tried, and no second code has repeated a film. Against hydroxyls' measured O 1s shifts in eight crystalline hydroxides and oxyhydroxides, r²SCAN's were 14% (0.16 eV) off on average, mostly too small, which passes our bar of 25%. LAK's and HSE06's were 12% off. In amorphous InGaZnO₄, ZnGa₂O₄ and ZnAl₂O₄, seven separations of O 1s from a metal's line, less the same in that metal's own oxide, were 92% (0.23 eV) off in r²SCAN, which misses that bar, though the sources themselves scatter by 0.1 to 0.3 eV. The shifts of metal–metal bonds in GaSe and InSe had the right sign and were 33% too small, but are too few for a test. No shift at a vacancy or a hydride was checked."], "members": [{"member": "cell 5, site 167, Zn 69 (3 O and 1 H)", "note": "Its form is shallow in r²SCAN, and may ionise in a larger cell. Its form is of a sort that in HSE06 is almost never as stable as charge +1, except in Ga-rich films with no In.", "r²SCAN": 0.11, "LAK": 0.08, "HSE06": 0.13}, {"note": "Its form is shallow in r²SCAN, and may ionise in a larger cell. Its form leaves a lasting rearrangement of the film. Its form lies over another that a wider search found at its site. Its form is of a sort that in HSE06 is almost never as stable as charge +1, except in Ga-rich films with no In.", "r²SCAN": -0.16, "LAK": -0.19, "HSE06": -0.2}], "agreement": {"margin": 0.05, "all methods": {"on_each_member's_sign": {"agree": 2, "disagree": 0}, "on_each_pair's_order": {"agree": 1, "disagree": 0}}, "LAK against r²SCAN": {"on_each_member's_sign": {"agree": 2, "disagree": 0}, "on_each_pair's_order": {"agree": 1, "disagree": 0}, "mean_difference": -0.03, "mean_absolute_difference_as_percent_of_the_mean_size": 22.2, "mean_absolute_difference_in_changes_between_members_as_percent_of_their_mean_size": 0.0}, "HSE06 against r²SCAN": {"on_each_member's_sign": {"agree": 2, "disagree": 0}, "on_each_pair's_order": {"agree": 1, "disagree": 0}, "mean_difference": -0.01, "mean_absolute_difference_as_percent_of_the_mean_size": 22.2, "mean_absolute_difference_in_changes_between_members_as_percent_of_their_mean_size": 22.2}}}]}